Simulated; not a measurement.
{"formula": "Ga3AlAs4", "space_group": "P-43m", "property": "band gap under pressure", "method": {"name": "r²SCAN, from cells of slightly less and more volume with the shape and atoms relaxed, at 0 K", "program": "dft", "known_error": "In our tests of r²SCAN on nine mostly stiff crystals without moments, the gap's dE/d ln V was on average 1.0 eV from the measured one and its dE/dP 7 meV per GPa, though a soft crystal's error per GPa can be many times that."}, "notes": ["The remaining notes are on the crystal's structure and ground state.", "The gap in r²SCAN is typically 20 to 30% too narrow, by our tests."], "values": {"gap_slope_with_pressure_meV_per_GPa": 101, "gap_slope_with_log_volume_eV": -7.41, "least_direct_gap_slope_with_log_volume_eV": -7.41, "hydrostatic_bulk_modulus_GPa": 73.2}, "measured": ["Measured on Al0.25Ga0.75As (alloy, F-43m): pressure slope of the gap 122 meV/GPa (linear coefficient of quadratic fit, photoluminescence)."], "structure": {"cell": {"a": 5.671}, "sites": [["Ga", "3c", 0, 0.5, 0.5], ["Al", "1a", 0, 0, 0], ["As", "4e", 0.2498, 0.2498, 0.2498]], "relaxed_in": "r²SCAN", "starting_structure": "an ordered model of a disordered alloy, made by putting other elements into a structure from the Materials Project or the Crystallography Open Database and relaxing it with the learned potential PET-OMat"}, "ground_state": {"method": "r²SCAN", "program": "dft", "energy_above_hull_meV_per_atom": 3, "band_gap_eV": 1.3, "magnetic_order": "none"}, "notes_on_the_results": {"notes": ["With 2% less and more volume (steps of 0.02 in ln V), and the shape and atoms relaxed, the pressure changes by +1.53 and −1.40 GPa, which is a bulk modulus of 73.2 GPa.", "The r²SCAN gap changes by +148 meV when squeezed and by −149 meV when stretched, so dE/d ln V is −7.41 eV and dE/dP is 101.1 meV per GPa.", "The gap stays direct, so the least direct gap has nearly the same slope."]}, "run_times": {"this_property": ["r²SCAN relaxation in a fixed cell, 3 runs (8 atoms, 256 k-points): from 9 s to 11 s (both of those: 2 steps) on 4 vCPUs (AMD EPYC), summing to 30 s.", "r²SCAN single point with band energies, 3 runs (8 atoms, 54 k-points, bands at 26 k-points): 8 to 9 s each on 4 vCPUs (AMD EPYC), summing to 26 s.", "Together these used 3.7 vCPU-minutes."]}}